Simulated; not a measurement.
{"formula": "MoCrB", "space_group": "Pmma", "property": "Bader charges", "method": {"name": "r²SCAN, with Bader's analysis of the density", "program": "our DFT code", "known_error": "In our tests on over 100 crystals, our DFT code's and VASP's mean charges of an element differed by 0.01 e in the median, and by about 0.3 e at most, in perchlorates, where our DFT code's match a calculation with all the electrons."}, "notes": ["Sites are numbered by element in the order of the structure's list, and are given only where an element's atoms differ by 0.05 e or more.", "A Bader charge is not an oxidation state: in a salt it's usually smaller, and in an alloy it also counts how the atoms share the space.", "Our own script averages the atoms' charges, and gives any maximum of the density on a bond between two like atoms of a non-metal or metalloid to those atoms.", "Electrons between the atoms, as in an electride, count as an atom's unless the density has a maximum there.", "The remaining notes are on the crystal's structure and ground state.", "r²SCAN puts the magnetic metals Cr, Fe and Co too low in energy beside many of their compounds, so one that has been made can seem unstable, most of all where that element is among its competing phases.", "r²SCAN can give a metal moments that are too large, or that the real one lacks, and can choose the wrong order."], "values": {"mean_charges_e": {"Mo": 0.56, "Cr": 0.5, "B": -1.07}, "charges_of_unlike_sites_e": {"Mo1": 0.63, "Mo2": 0.53, "Cr1": 0.56, "Cr2": 0.48, "B1": -1.24, "B2": -0.98}, "mean_basin_volumes_Å3": {"Mo": 13.2, "Cr": 9.8, "B": 9.1}}, "structure": {"cell": {"a": 10.363, "b": 3.057, "c": 6.08}, "sites": [["Mo", "2e", 0.25, 0, 0.149], ["Mo", "4i", 0.0481, 0, 0.7685], ["Cr", "2f", 0.25, 0.5, 0.8013], ["Cr", "4j", 0.1223, 0.5, 0.4295], ["B", "2e", 0.25, 0, 0.5545], ["B", "4j", 0.0877, 0.5, 0.0535]], "relaxed_in": "r²SCAN", "starting_structure": "a calculated one from the Alexandria database"}, "ground_state": {"method": "r²SCAN", "program": "our DFT code", "energy_above_hull_meV_per_atom": 59, "magnetic_order": "ferromagnetic"}, "notes_on_the_results": {"notes": ["The remaining notes are on the crystal's structure and ground state.", "Another structure of this formula, one from OQMD in space group Pnma, lies 23 meV per atom below the crystal."]}, "run_times": {"this_property": ["Our DFT code, r²SCAN single point with Bader charges (18 atoms, 448 k-points, spin-polarised): 1.7 min on 16 vCPUs (Intel Xeon)."]}}